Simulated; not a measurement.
{"formula": "Sn", "space_group": "Fm-3m", "property": "dilute substitutional solute", "of": {"solute": "Nb"}, "method": {"name": "r²SCAN supercell, relaxed in a fixed cell and corrected for its strain", "program": "dft", "known_error": "In pure non-magnetic metals, plain r²SCAN missed 22 measured heats of solution by 0.13 eV on average and up to 0.5, 32 changes of volume by 0.6 Å³ and up to 3.8, with transition metals' the worst, and 18 bindings with a vacancy by 0.07 eV and up to 0.2, and all three heats at saturation were 0.3 to 0.7 eV too high."}, "notes": ["One atom of Nb took the place of one of Sn in a supercell of 48 atoms that repeats every 11.7 Å, and the atoms were relaxed in the fixed cell.", "The values leave out spin–orbit coupling.", "The remaining notes are on the crystal's structure and ground state.", "r²SCAN puts grey tin, the reference for Sn, about 0.1 eV per atom too far below white tin, the metal (against the real difference in Mehl et al., arXiv:2010.07168). So a metal's formation energy can be about 0.1 eV too high for each Sn atom, as our fit to measured intermetallics also finds, with a wide scatter. That changes its energy above the hull only where elemental Sn is a competing phase."], "caution": "The crystal's structure or ground state is in some doubt; see the notes after the results.", "values": {"heat_of_solution_from_its_element_eV": null, "heat_of_solution_at_saturation_eV": null, "change_of_volume_Å3_per_solute_atom": null, "strongest_binding_with_a_neighbouring_vacancy_eV": null}, "structure": {"cell": {"a": 4.781}, "sites": [["Sn", "4a", 0, 0, 0]], "relaxed_in": "r²SCAN", "starting_structure": "a calculated one from the Materials Project"}, "ground_state": {"method": "r²SCAN", "program": "dft", "energy_above_hull_meV_per_atom": 246, "magnetic_order": "none"}, "notes_on_the_results": {"notes": ["With the Nb on Sn, a check fails. Of the 29 atoms over 5.9 Å away, it moves 27 by more than the 0.5 Å that is allowed. The largest such move is Sn's 2.34 Å, so the supercell may be too small for it, or the crystal unstable. The crystal itself has a lower form, into which the defect lets it relax. With the atom put back, the supercell of 48 atoms relaxes to 57 meV per atom under the crystal, or 2.75 eV in all. There Sn has moved furthest, by 2.72 Å, and to within 0.1 Å the space group is P1. With a lone vacancy of Sn, a check fails. Of the 29 atoms over 5.9 Å away, it moves 25 by more than the 0.5 Å that is allowed. The largest such move is Sn's 1.72 Å, so the supercell may be too small for it, or the crystal unstable. The crystal itself has a lower form, into which the defect lets it relax. With the atom put back, the supercell of 48 atoms relaxes to 31 meV per atom under the crystal, or 1.49 eV in all. There Sn has moved furthest, by 2.22 Å, and to within 0.1 Å the space group is P1. So the numbers below are only as calculated, and none counts as a value.", "Its heat of solution is 0.02 eV, counted from bcc Nb (space group Im-3m). At saturation the heat is 0.36 eV, with a chemical potential, counted from the element at 0 K, of −0.34 eV for Nb, in equilibrium with elemental Sn and solid NbSn₂ from the Materials Project. The higher the heat at saturation, the less dissolves. The host lies 246 meV per atom above the reference form of its element. The replaced atom is counted as joining the host itself, but the solute's chemical potential at saturation is the one beside that form, so where a compound sets it, that heat is lower than it would be beside the host. The heat at saturation isn't settled for this form of the host, and is only for information.", "Relaxing moves the nearest atoms: 12 Sn by between 0.92 Å inwards and 1.47 Å outwards. That counts only the distance from the site, and the whole move is up to 2.31 Å. The Nb ends 0.56 Å off the site, and as nearest neighbours has 10 Sn at 2.88 to 3.05 Å. By the cell's stress and the host's bulk modulus, each atom of Nb would shrink the crystal by 13.3 Å³, or 49% of a mean atom's volume. For the fixed cell's strain, 0.01 eV has been taken off its energy there. The solute is set against the supercell relaxed without it, which lies 2.75 eV under the undistorted crystal. The Nb has next to no moment.", "Its binding energy with a vacancy of Sn at 3.38 Å is 1.40 eV, so they attract. There the Nb moves 0.23 Å away from the empty site. That is counted from the solute and the vacancy in cells of their own, with every cell corrected for its strain. Each cell is also set against the host as that relaxes once the cell's defects are undone. Against the undistorted host, the binding of 1.40 eV would be −1.36 eV.", "No site between the atoms was calculated. Each cell was relaxed again after the Nb, or a lone vacancy's neighbour, had been pushed 0.3 Å off its place, so that no symmetry could hold it. That lowered the cell's energy by 2.94 eV for the lone Nb and 1.43 eV for the lone vacancy of Sn, and the results above are for those forms. A lower form may still have been missed. Zero-point motion and the entropy of vibrations are left out.", "The remaining notes are on the crystal's structure and ground state.", "The crystal's relaxation began in space group Immm with 1 atom in the primitive cell, and ended within 0.03 Å of the higher symmetry of space group Fm-3m.", "Started from a learned potential's guess instead, DFT relaxes the crystal into another form, with space group I4/mmm and 27.22 Å³ per atom, which is 16 meV per atom lower.", "Another structure of this formula, a measured one (COD 9008568) in space group Fd-3m, lies 246 meV per atom below the crystal."]}, "run_times": {"this_property": ["Choice of a supercell: 3 s on 16 vCPUs (AMD EPYC).", "r²SCAN single point, 3 runs (1 atom, 6,000 k-points): 10 to 14 s each on 4 vCPUs (AMD EPYC), summing to 35 s.", "r²SCAN single point, 11 runs: from 41 s (48 atoms, 16 k-points, spin-polarised) to 3.7 min (48 atoms, 5×5×5 k-mesh) on 16 vCPUs, summing to 27 min.", "r²SCAN relaxation in a fixed cell, 11 runs (16 k-points): from 43 s (48 atoms, 7 steps) to 6.7 min (48 atoms, 31 steps) on 16 vCPUs (AMD EPYC), summing to 37 min.", "Together these used 17 vCPU-hours.", "Its runs, timed or not, include those on the perfect crystal, but not any shared ones behind its elements' energies and its competing phases."]}}